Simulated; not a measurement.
{"formula": "SrCu(SO4)2", "space_group": "P-1", "property": "relaxed structure and formation energy", "method": {"name": "r²SCAN+U (U = 3 eV on Cu)", "program": "dft", "known_error": "On oxides, oxysalts and halides of mono- and divalent Cu in our tests, each left out of the fit of its elements' energies, it missed measured formation enthalpies by 0.02 eV per atom on average. Its competing phases and elements may have used any of our builds. Put on one zero, their energies agreed within 0.13 meV per atom in nine of ten, but about one magnetic run in fifty ended in another state."}, "notes": ["A learned potential took the relaxation's first steps, and DFT finished it. No distortion of lower symmetry was looked for, except any that an order of spins or orbitals brings, so the crystal may be unstable against one.", "The hull is built from a list of measured and predicted phases of these elements, in the same method. Most of those were relaxed by a learned potential and then loosely by DFT, which in a few left the potential's cell as it was.", "The energies of the metals with a U, and of O₂, F₂ and Cl₂, each have a shift that is fitted to measured formation enthalpies.", "A label such as O1 counts that element's sites, in the structure's order.", "Our list of phases has no other structure of this formula, so none was compared.", "Its gap is called direct or indirect in the zone of the magnetic cell, which is twice as large as the crystal's primitive cell and folds its bands.", "In our tests on ten oxides and oxychlorides of divalent Cu, the gap in r²SCAN with a U missed measured ones by 0.4 eV on average, and was from 1.0 too narrow to 0.4 too wide.", "r²SCAN+U can choose the wrong magnetic order, or give one to a crystal that really has none.", "With a U, an order of the d orbitals can distort a crystal far more than it really does."], "caution": "Some of these results are doubtful; see the notes after them.", "structure": {"cell": {"a": 4.7, "b": 4.783, "c": 7.58, "alpha": 87.65, "beta": 72.12, "gamma": 61.44}, "sites": [["Sr", "1a", 0, 0, 0], ["Cu", "1g", 0, 0.5, 0.5], ["S", "2i", 0.4883, 0.2605, 0.7395], ["O", "2i", 0.1726, 0.7522, 0.3262], ["O", "2i", 0.2359, 0.5297, 0.6696], ["O", "2i", 0.3614, 0.328, 0.9467], ["O", "2i", 0.4811, 0.047, 0.3113]], "relaxed_in": "r²SCAN+U (U = 3 eV on Cu)", "before_relaxation": {"source": "a calculated one from the Alexandria database", "space_group": "R-3", "cell": {"a": 4.829, "c": 21.774}, "sites": [["Sr", "3a", 0, 0, 0], ["Cu", "3b", 0, 0, 0.5], ["S", "6c", 0, 0, 0.2459], ["O", "6c", 0, 0, 0.3148], ["O", "18f", 0.0055, 0.2971, 0.2254]]}}, "values": {"formation_energy_eV_per_atom": -1.888, "energy_above_hull_meV_per_atom": 38, "band_gap_eV": 2.33, "gap_is_direct": false, "least_direct_gap_eV": 2.36, "density_g_per_cm3": 4.03, "volume_Å3_per_atom": 11.77, "magnetic_order": "antiferromagnetic", "kind_of_order_is_decided_in_this_method": true, "net_moment_μB_per_formula_unit": 0.0, "dimensions_of_bonding": 3, "is_polar": false, "nearest_neighbours_Å": {"S–O": 1.46, "Cu–O": 1.99, "Sr–O": 2.75}, "neighbours": {"Sr": "12 O at 2.75 to 2.99 Å [distorted SrO₁₂ cuboctahedron]", "Cu": "6 O (2 at 1.99, 2 at 2.00 and 2 at 2.33 Å) [CuO₆ octahedron, uneven bonds, angles 86 to 94°]", "S": "4 O (1 at 1.46 and 3 at 1.49 Å)", "O1 and O2": "1 S at 1.49 Å, 1 Cu at 1.99 to 2.00 Å (S–O–Cu 127 to 132°) and 1 Sr at 2.87 to 2.99 Å", "O3": "1 S at 1.49 Å and 3 Sr (1 at 2.75 and 2 at 2.80 Å)", "O4": "1 S at 1.46 Å, 1 Cu at 2.33 Å (S–O–Cu 128°) and 1 Sr at 2.75 Å"}, "shortest_distances_of_other_pairs_Å": {"Sr–S": 3.24}, "lowest_mixture_of_other_formulas": [{"formula": "CuSO4", "space_group": "Pnma", "share_of_atoms": 0.5, "formation_energy_eV_per_atom": -1.33, "structure_is_from": "the Materials Project"}, {"formula": "SrSO4", "space_group": "P2_1/c", "share_of_atoms": 0.5, "formation_energy_eV_per_atom": -2.523, "structure_is_by_analogy": true}], "energy_above_that_mixture_meV_per_atom": 38}, "notes_on_the_results": {"notes": ["The lowest orders that were compared lie within 1 meV per magnetic atom of each other, so in this method the crystal would order only below about 10 K, if at all, unless other pairs of spins couple more strongly.", "The crystal's relaxation began in space group R-3 with 12 atoms in the primitive cell, and didn't keep that symmetry.", "Through its 12 O, Sr shares edges with 6 Sr and 6 S, and corners with 6 Cu. Through its 6 O, Cu shares corners with 6 Sr and 6 S. Through its 4 O, S shares edges with 3 Sr, and corners with 3 Cu.", "The formation energy is relative to fcc Sr (ferromagnetic in r²SCAN, unlike the real metal; the moments lower that metal by about 8 meV per Sr atom), Cu's fitted energy, orthorhombic S₈ and O₂'s fitted energy.", "The SrSO₄ in the mixture lies 2 meV per atom below a measured form, which is in space group Pnma (COD 9004483).", "Occupations of the d shells' natural orbitals, out of 1 for each spin, with U = 3 eV on Cu: Cu, majority 1.00 × 2, 0.99 × 3 and minority 1.00 × 3, 0.99, 0.25.", "The electrons with a U may settle in several states, and this is the lowest that a search found in this cell. The orbitals with a U have less symmetry than the starting structure, and the atoms were free to follow."]}, "run_times": {"relaxation_and_ground_state": ["The learned potential PET-MAD, first guess at the structure, which DFT may not use (12 atoms): 19 s on 4 vCPUs (AMD EPYC).", "r²SCAN+U single point (12 atoms, 81 k-points, spin-polarised): 24 s on 4 vCPUs (AMD EPYC).", "r²SCAN+U search for the lowest filling of the orbitals, 3 runs (spin-polarised, light settings): from 12 s (12 atoms, 18 k-points) to 59 s (12 atoms, 25 k-points) on 4 vCPUs (AMD EPYC), summing to 89 s.", "r²SCAN+U single point, 14 runs: from 10 s (12 atoms, 75 k-points, light settings) to 32 s (12 atoms, 81 k-points, spin-polarised) on 4 vCPUs (AMD EPYC), summing to 5.2 min.", "r²SCAN+U single point, 9 runs (spin-polarised): from 9 s (24 atoms, 40 k-points, light settings) to 30 s (24 atoms, 144 k-points) on 16 vCPUs (AMD EPYC), summing to 2.0 min.", "r²SCAN+U relaxation, 2 runs (12 atoms, spin-polarised): 26 s (81 k-points, 14 steps) and 27 s (75 k-points, 12 steps) on 16 vCPUs (AMD EPYC).", "r²SCAN+U single point with band energies, 2 runs (24 atoms, 144 k-points, spin-polarised): 39 s (bands at 59 k-points) and 48 s (bands at 156 k-points) on 16 vCPUs (AMD EPYC).", "Together these used 99 vCPU-minutes."]}}